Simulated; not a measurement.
{"formula": "TiPd", "space_group": "Pmma", "property": "surface energy and work function", "of": {"face": "(0 0 1)", "termination": "Ti, with Pd at 0.61 Å beneath it as cut"}, "method": {"name": "r²SCAN on a slab", "program": "dft", "known_error": "In our r²SCAN tests on four faces of Fe and Ni, work functions were 0.25 to 1.0 eV too low, and Fe's mean surface energy matched measurement; other magnets' are untested."}, "notes": ["The slab was started in the crystal's magnetic order, and no other was tried at the face.", "The surface stress is rough: in our test on one face of a metal, it went from 0.8 to 1.9 N/m with the mesh and the thickness.", "The moments are sizes, for each element's outermost atoms, however deep those lie. Each is within a sphere whose radius is about 0.4 of its atom's shortest bond, so a change in that bond at the face changes the value by that alone.", "The cut breaks 31.3 Ti–Pd (2.86 Å) and 15.6 Ti–Ti (2.93 Å) bonds per nm², for the two new faces together.", "The slab is bare and stoichiometric. A learned potential (PET-OMat) chose its cut and starting positions, from which r²SCAN relaxed it. A reconstruction may have been missed, and no other thickness was tried.", "The remaining notes are on the crystal's structure and ground state.", "A real form can lie above another if it is made at high pressure or temperature. DFT can also misrank two forms, as r²SCAN puts rutile above anatase, and hcp Co above bcc."], "caution": "The crystal's structure or ground state is in some doubt; see the notes after the results.", "structure": {"cell": {"a": 4.505, "b": 2.838, "c": 4.86}, "sites": [["Ti", "2e", 0.25, 0, 0.193], ["Pd", "2f", 0.25, 0.5, 0.6823]], "relaxed_in": "r²SCAN", "starting_structure": "a calculated one from the Materials Project", "slab": {"atoms": 16, "thickness_A": 19.4, "surface_cell": {"a": 2.84, "b": 4.5, "gamma": 90.0}}}, "values": {"surface_energy_J_per_m2": 1.81, "work_function_eV": 3.9, "tensile_surface_stress_averaged_over_directions_N_per_m": 0.8, "outer_atoms_move_out_from_slab_middle_A": {"Ti": -0.14}, "moment_within_spheres_of_topmost_atoms_μB": {"Ti": 0.6}, "their_moment_within_spheres_in_the_crystal_μB": {"Ti": 0.7}}, "ground_state": {"method": "r²SCAN", "program": "dft", "energy_above_hull_meV_per_atom": 6, "magnetic_order": "antiferromagnetic", "kind_of_order_is_decided_in_this_method": false}, "notes_on_the_results": {"notes": ["Another cut of this face gives 1.68 J/m².", "The remaining notes are on the crystal's structure and ground state.", "The crystal's relaxation began in space group Pm-3m with 2 atoms in the primitive cell, and didn't keep that symmetry.", "The crystal lies 6 meV per atom above another structure of this formula, one built by analogy in space group P31m.", "The magnetic order is undecided, since the lowest states are too close to rank with confidence. DFT often gives a metal weak moments that the real one lacks, so this one's may not be real.", "Against the structure on which the magnetic orders were first compared, the lowest one's relaxation strains the crystal by up to 10.9% and shifts atoms by up to 0.30 Å."]}, "run_times": {"this_property": ["The learned potential PET-OMat, first guess at the structure, which DFT may not use (8 atoms): 9 s on 4 vCPUs (AMD EPYC).", "The learned potential PET-OMat, screening and relaxations of candidate slabs, 3 runs (at most 96 atoms): from 31 s (1 face) to 1.8 min (12 faces) on 16 vCPUs (AMD EPYC), summing to 3.1 min.", "r²SCAN relaxation in a fixed cell, 5 runs (spin-polarised, cell with vacuum): from 32 s (16 atoms, 104 k-points, 4 steps) to 2.3 min (32 atoms, 39 k-points, 4 steps) on 16 vCPUs (AMD EPYC), summing to 5.8 min.", "r²SCAN single point, 8 runs (spin-polarised): from 19 s (8 atoms, 2,000 k-points) to 2.2 min (32 atoms, 100 k-points, cell with vacuum) on 16 vCPUs, summing to 8.2 min.", "Together these used 4.6 vCPU-hours.", "These runs were for 5 cuts of its faces together."]}}